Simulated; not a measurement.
{"pair": "Xe–Cs", "atomic_numbers": [54, 55], "series": ["Short-range repulsion between Xe and another atom", "Short-range repulsion between Cs and another atom"], "about": "The energy of two neutral atoms as they're pushed together, over that of the separate atoms in the same method. It sets how an ion scatters and slows in plasma etching, sputtering and implantation. Each value is that of the lowest electronic state found with the nuclei at rest. A real collision can be too fast to stay in that state, and can eject electrons, and in a solid the neighbours change the last few eV.", "method": "All-electron calculations in PySCF, spin-unrestricted, with scalar relativity (spin-free X2C), Gaussian nuclei, density fitting and no spin–orbit coupling. The basis is Dyall's uncontracted all-electron triple-zeta one, to which we added even-tempered diffuse functions, and d and f functions in its gaps. It has no counterpoise correction. Of the functionals, r²SCAN is the main one, and only ωB97M-V has a term for dispersion.", "search": "At each distance r²SCAN searched the spins and the numbers of filled σ, π, δ and φ orbitals, in the like double-zeta basis, with real orbitals and the symmetry C2v. It moved one electron at a time, tried the neighbouring distances' configurations and orbitals, and tried opposite spins on the two atoms. The other methods ranked up to twelve of its configurations within 2 eV of its lowest, in that basis. Its own lowest few and each of theirs were then run in the triple-zeta basis, where each method gives its lowest. They all start from r²SCAN's orbitals, so they can miss a state that it puts higher or lacks, as where Hartree–Fock would part the two spins further, or slide into another of the same symmetry. No solution's stability was tested, so one may be a saddle point, and too high. For each free atom, up to eight within 2 eV were run in every method. A d-block atom was also run from every high-spin filling of its s and d orbitals, and of their hybrids. Under about 100 eV, Hartree–Fock then made a like search of its own for the pair, and gives the lower of its two results. MP2 and CCSD(T) weren't run on that search's states.", "correlated_methods": "CCSD(T) is unrestricted MP2 in the triple-zeta basis, plus the difference between CCSD(T) and MP2 in the double-zeta one, without its highest empty orbitals. For the pair it's the lowest over the configurations that are lowest in r²SCAN, ωB97M-V or MP2. A run with an amplitude over 0.6 has broken down, and isn't counted, for the pair or for an atom. CCSD(T) also needs the same Hartree–Fock determinant in both bases. So under 100 eV it isn't given where a jump in the difference between their MP2 correlation energies suggests otherwise, as at about 0.2% of points. MP2 and CCSD(T) correlate the outer 17 of the 109 electrons, and are given only at distances where a gap still lies between those and the rest. In MP2 tests of four heavy pairs that freeze shallow shells, that raised the repulsion by up to 4% at 20 to 110 eV, and by up to 16% at a few eV.", "formulas": "ZBL, Kr–C and Molière aren't calculations of this pair. They're the general screened Coulomb formulas that simulators of sputtering and implantation use, with the last two on Firsov's screening length, as in SDTrimSP's manual (Mutzke et al., report IPP 2019-02).", "numerical_checks": "A sample of 89 pairs was searched again, about twice as widely. Atoms with open d shells are the hardest to search, and there is one such atom in 39 of those pairs, and two in 14. Of the sample's 1845 distances, the second search was over 0.05 eV lower at 5 (at worst by 0.08 eV, for Mg–La at 2.2 Å, or 4% of its energy of 2.11 eV), and the first at 4 (at worst by 0.12 eV, for Br–Zr at 2 Å, or 7.1% of its energy of -1.67 eV). At 24 test geometries of 12 pairs, a much finer grid, exact integrals on the same density, and dropping fewer nearly dependent functions each moved r²SCAN's repulsion by at most 0.004 eV, and at most 0.7%.", "lab_check": "This sort of pair hasn't been checked against measurements, which we have only for pairs of noble gases. Pairs of noble gases missed our check against 26 curves of 14 pairs, which were fitted to the scattering of fast beams between 1954 and 1974, and mostly come from one review (Leonas, Sov. Phys. Usp. 15, 266 (1973)). At the middles of those curves, from 0.4 to 78 eV, r²SCAN's closest approach is off by a mean 5.4% (the mark was 5%, the signed mean is +3.7% and the worst 13%), CCSD(T)'s by 5.4% and the ZBL formula's by 9.7%. In its changes between pairs, of a mean 0.61 Å, r²SCAN is off by 21% (the mark was a third), with the right sign in 219 of the 222 over 0.1 Å.", "free_atoms_in_r²SCAN": {"Xe": {"spin": 0, "highest_filled_level_eV": -8.59}, "Cs": {"spin": 1, "highest_filled_level_eV": -2.32}}, "energies_eV": [{"distance_Å": 0.35, "r²SCAN": 10500.2, "LDA": 10471.3, "PBE0": 10495.7, "ωB97M-V": 10502.3, "Hartree–Fock": 10525.1, "ZBL": 11005.0, "Kr–C": 9998.0, "Molière": 11404.8}, {"distance_Å": 0.4, "r²SCAN": 7303.0, "LDA": 7275.5, "PBE0": 7298.7, "ωB97M-V": 7304.9, "Hartree–Fock": 7330.3, "ZBL": 7568.2, "Kr–C": 6816.3, "Molière": 8133.6}, {"distance_Å": 0.45, "r²SCAN": 5233.8, "LDA": 5210.7, "PBE0": 5231.1, "ωB97M-V": 5236.5, "Hartree–Fock": 5261.0, "ZBL": 5352.5, "Kr–C": 4773.2, "Molière": 5923.0}, {"distance_Å": 0.5, "r²SCAN": 3831.8, "LDA": 3812.2, "PBE0": 3830.2, "ωB97M-V": 3834.9, "Hartree–Fock": 3858.9, "ZBL": 3872.1, "Kr–C": 3417.4, "Molière": 4379.9}, {"distance_Å": 0.6, "r²SCAN": 2113.8, "LDA": 2098.4, "PBE0": 2114.4, "ωB97M-V": 2118.6, "Hartree–Fock": 2144.4, "ZBL": 2136.0, "Kr–C": 1846.6, "Molière": 2474.4}, {"distance_Å": 0.7, "r²SCAN": 1287.6, "LDA": 1274.8, "PBE0": 1288.3, "ωB97M-V": 1291.7, "Hartree–Fock": 1315.2, "ZBL": 1242.1, "Kr–C": 1052.2, "Molière": 1441.1}, {"distance_Å": 0.8, "r²SCAN": 826.2, "LDA": 815.6, "PBE0": 826.4, "ωB97M-V": 829.5, "Hartree–Fock": 844.9, "ZBL": 751.2, "Kr–C": 622.9, "Molière": 857.4}, {"distance_Å": 0.9, "r²SCAN": 539.5, "LDA": 531.6, "PBE0": 539.4, "ωB97M-V": 541.7, "Hartree–Fock": 554.5, "MP2": 549.9, "CCSD(T)": 550.2, "ZBL": 468.8, "Kr–C": 379.0, "Molière": 518.4}, {"distance_Å": 1.0, "r²SCAN": 360.5, "LDA": 354.4, "PBE0": 360.4, "ωB97M-V": 362.2, "Hartree–Fock": 372.0, "MP2": 367.8, "CCSD(T)": 368.2, "ZBL": 300.3, "Kr–C": 235.4, "Molière": 317.3}, {"distance_Å": 1.1, "r²SCAN": 250.0, "LDA": 245.2, "PBE0": 249.9, "ωB97M-V": 251.2, "Hartree–Fock": 258.6, "MP2": 255.3, "CCSD(T)": 255.7, "ZBL": 196.9, "Kr–C": 148.4, "Molière": 196.2}, {"distance_Å": 1.2, "r²SCAN": 178.4, "LDA": 174.4, "PBE0": 178.2, "ωB97M-V": 179.3, "Hartree–Fock": 185.2, "MP2": 182.4, "CCSD(T)": 182.7, "ZBL": 131.8, "Kr–C": 94.63, "Molière": 122.3}, {"distance_Å": 1.3, "r²SCAN": 129.9, "LDA": 126.4, "PBE0": 129.6, "ωB97M-V": 130.6, "Hartree–Fock": 135.3, "MP2": 132.8, "CCSD(T)": 133.2, "ZBL": 89.83, "Kr–C": 60.9, "Molière": 76.81}, {"distance_Å": 1.4, "r²SCAN": 95.38, "LDA": 92.43, "PBE0": 95.11, "ωB97M-V": 96.3, "Hartree–Fock": 100.2, "MP2": 97.81, "CCSD(T)": 98.16, "ZBL": 62.3, "Kr–C": 39.48, "Molière": 48.52}, {"distance_Å": 1.5, "r²SCAN": 70.89, "LDA": 68.38, "PBE0": 70.68, "ωB97M-V": 71.77, "Hartree–Fock": 75.2, "MP2": 72.92, "CCSD(T)": 73.26, "ZBL": 43.88, "Kr–C": 25.74, "Molière": 30.8}, {"distance_Å": 1.6, "r²SCAN": 53.5, "LDA": 51.35, "PBE0": 53.37, "ωB97M-V": 54.43, "Hartree–Fock": 57.36, "MP2": 55.21, "CCSD(T)": 55.45, "ZBL": 31.34, "Kr–C": 16.87, "Molière": 19.64}, {"distance_Å": 1.8, "r²SCAN": 30.29, "LDA": 28.3, "PBE0": 29.99, "ωB97M-V": 30.67, "Hartree–Fock": 33.37, "MP2": 31.14, "CCSD(T)": 31.41, "ZBL": 16.56, "Kr–C": 7.335, "Molière": 8.077}, {"distance_Å": 2.0, "r²SCAN": 16.96, "LDA": 15.48, "PBE0": 16.74, "ωB97M-V": 17.23, "Hartree–Fock": 19.26, "MP2": 17.55, "CCSD(T)": 17.76, "ZBL": 9.103, "Kr–C": 3.231, "Molière": 3.363}, {"distance_Å": 2.2, "r²SCAN": 9.549, "LDA": 8.442, "PBE0": 9.388, "ωB97M-V": 9.713, "Hartree–Fock": 11.2, "MP2": 9.937, "CCSD(T)": 10.09, "ZBL": 5.152, "Kr–C": 1.438, "Molière": 1.415}, {"distance_Å": 2.4, "r²SCAN": 5.351, "LDA": 4.529, "PBE0": 5.242, "ωB97M-V": 5.442, "Hartree–Fock": 6.512, "MP2": 5.596, "CCSD(T)": 5.705, "ZBL": 2.981, "Kr–C": 0.645, "Molière": 0.6}, {"distance_Å": 2.6, "r²SCAN": 2.969, "LDA": 2.363, "PBE0": 2.902, "ωB97M-V": 3.012, "Hartree–Fock": 3.772, "MP2": 3.114, "CCSD(T)": 3.19, "ZBL": 1.753, "Kr–C": 0.292, "Molière": 0.256}, {"distance_Å": 2.8, "r²SCAN": 1.626, "LDA": 1.184, "PBE0": 1.592, "ωB97M-V": 1.639, "Hartree–Fock": 2.181, "MP2": 1.707, "CCSD(T)": 1.759, "ZBL": 1.044, "Kr–C": 0.133, "Molière": 0.11}, {"distance_Å": 3.0, "r²SCAN": 0.878, "LDA": 0.557, "PBE0": 0.867, "ωB97M-V": 0.874, "Hartree–Fock": 1.267, "MP2": 0.922, "CCSD(T)": 0.958, "ZBL": 0.628, "Kr–C": 0.061, "Molière": 0.048}, {"distance_Å": 3.25, "r²SCAN": 0.399, "LDA": 0.183, "PBE0": 0.407, "ωB97M-V": 0.388, "Hartree–Fock": 0.656, "MP2": 0.421, "CCSD(T)": 0.442, "ZBL": 0.336, "Kr–C": 0.023, "Molière": 0.017}, {"distance_Å": 3.5, "r²SCAN": 0.18, "LDA": 0.03, "PBE0": 0.195, "ωB97M-V": 0.168, "Hartree–Fock": 0.358, "MP2": 0.193, "CCSD(T)": 0.204, "ZBL": 0.181, "Kr–C": 0.009, "Molière": 0.006}, {"distance_Å": 3.75, "r²SCAN": 0.083, "LDA": -0.028, "PBE0": 0.097, "ωB97M-V": 0.073, "Hartree–Fock": 0.212, "MP2": 0.092, "CCSD(T)": 0.097, "ZBL": 0.098, "Kr–C": 0.003, "Molière": 0.002}, {"distance_Å": 4.0, "r²SCAN": 0.039, "LDA": -0.048, "PBE0": 0.05, "ωB97M-V": 0.033, "Hartree–Fock": 0.138, "MP2": 0.046, "CCSD(T)": 0.047, "ZBL": 0.054, "Kr–C": 0.001, "Molière": 0.001}], "closest_approach": {"about": "The turning point of a head-on collision with that energy in the centre-of-mass frame, by interpolating each method's energies.", "values": [{"energy_eV": 1, "distance_Å": {"r²SCAN": 2.958, "LDA": 2.847, "PBE0": 2.953, "ωB97M-V": 2.958, "Hartree–Fock": 3.088, "MP2": 2.974, "CCSD(T)": 2.986, "ZBL": 2.817, "Kr–C": 2.29, "Molière": 2.281}, "formulas'_errors_in_%_of_r²SCAN's_distance": {"ZBL": -4.8, "Kr–C": -22.6, "Molière": -22.9}, "of_the_methods_but_Hartree–Fock": {"spread_in_%_of_r²SCAN's_distance": 4.7, "against_ZBL": "all stop the atoms farther apart"}}, {"energy_eV": 3, "distance_Å": {"r²SCAN": 2.596, "LDA": 2.528, "PBE0": 2.589, "ωB97M-V": 2.601, "Hartree–Fock": 2.684, "MP2": 2.613, "CCSD(T)": 2.621, "ZBL": 2.398, "Kr–C": 2.018, "Molière": 2.026}, "formulas'_errors_in_%_of_r²SCAN's_distance": {"ZBL": -7.7, "Kr–C": -22.3, "Molière": -22.0}, "of_the_methods_but_Hartree–Fock": {"spread_in_%_of_r²SCAN's_distance": 3.6, "against_ZBL": "all stop the atoms farther apart"}}, {"energy_eV": 10, "distance_Å": {"r²SCAN": 2.184, "LDA": 2.145, "PBE0": 2.178, "ωB97M-V": 2.19, "Hartree–Fock": 2.242, "MP2": 2.198, "CCSD(T)": 2.203, "ZBL": 1.968, "Kr–C": 1.725, "Molière": 1.752}, "formulas'_errors_in_%_of_r²SCAN's_distance": {"ZBL": -9.9, "Kr–C": -21.0, "Molière": -19.8}, "of_the_methods_but_Hartree–Fock": {"spread_in_%_of_r²SCAN's_distance": 2.7, "against_ZBL": "all stop the atoms farther apart"}}, {"energy_eV": 30, "distance_Å": {"r²SCAN": 1.803, "LDA": 1.78, "PBE0": 1.8, "ωB97M-V": 1.808, "Hartree–Fock": 1.839, "MP2": 1.813, "CCSD(T)": 1.816, "ZBL": 1.613, "Kr–C": 1.464, "Molière": 1.506}, "formulas'_errors_in_%_of_r²SCAN's_distance": {"ZBL": -10.5, "Kr–C": -18.8, "Molière": -16.5}, "of_the_methods_but_Hartree–Fock": {"spread_in_%_of_r²SCAN's_distance": 2.0, "against_ZBL": "all stop the atoms farther apart"}}, {"energy_eV": 100, "distance_Å": {"r²SCAN": 1.384, "LDA": 1.375, "PBE0": 1.384, "ωB97M-V": 1.387, "Hartree–Fock": 1.401, "MP2": 1.393, "CCSD(T)": 1.394, "ZBL": 1.272, "Kr–C": 1.188, "Molière": 1.243}, "formulas'_errors_in_%_of_r²SCAN's_distance": {"ZBL": -8.2, "Kr–C": -14.2, "Molière": -10.2}, "of_the_methods_but_Hartree–Fock": {"spread_in_%_of_r²SCAN's_distance": 1.4, "against_ZBL": "all stop the atoms farther apart"}}, {"energy_eV": 300, "distance_Å": {"r²SCAN": 1.049, "LDA": 1.044, "PBE0": 1.049, "ωB97M-V": 1.05, "Hartree–Fock": 1.058, "MP2": 1.055, "CCSD(T)": 1.055, "ZBL": 1.0, "Kr–C": 0.949, "Molière": 1.012}, "formulas'_errors_in_%_of_r²SCAN's_distance": {"ZBL": -4.7, "Kr–C": -9.6, "Molière": -3.6}, "of_the_methods_but_Hartree–Fock": {"spread_in_%_of_r²SCAN's_distance": 1.0, "against_ZBL": "all stop the atoms farther apart"}}, {"energy_eV": 1000, "distance_Å": {"r²SCAN": 0.756, "LDA": 0.753, "PBE0": 0.756, "ωB97M-V": 0.757, "Hartree–Fock": 0.761, "ZBL": 0.742, "Kr–C": 0.709, "Molière": 0.77}, "formulas'_errors_in_%_of_r²SCAN's_distance": {"ZBL": -1.8, "Kr–C": -6.2, "Molière": 1.8}, "of_the_methods_but_Hartree–Fock": {"spread_in_%_of_r²SCAN's_distance": 0.5, "against_ZBL": "all stop the atoms farther apart"}}, {"energy_eV": 3000, "distance_Å": {"r²SCAN": 0.54, "LDA": 0.539, "PBE0": 0.54, "ωB97M-V": 0.54, "Hartree–Fock": 0.541, "ZBL": 0.542, "Kr–C": 0.52, "Molière": 0.566}, "formulas'_errors_in_%_of_r²SCAN's_distance": {"ZBL": 0.4, "Kr–C": -3.6, "Molière": 4.8}, "of_the_methods_but_Hartree–Fock": {"spread_in_%_of_r²SCAN's_distance": 0.2, "against_ZBL": "all stop the atoms closer together"}}]}, "momentum_transfer_cross_section": {"about": "The classical scattering integral of 1 − cos θ over the impact area, at that energy in the centre-of-mass frame, by our own quadrature. A calculated curve counts only where it's positive, so the pair's attraction is left out. The nuclear stopping is the energy that the moving atom loses to one at rest, integrated over the impact area, and so is that area times half its loss in a head-on collision. It's for the elements' mean masses, and leaves out electronic stopping.", "values": [{"energy_eV": 100, "area_Å²": {"r²SCAN": 7.14, "LDA": 7.03, "PBE0": 7.13, "ωB97M-V": 7.19, "Hartree–Fock": 7.35, "MP2": 7.24, "CCSD(T)": 7.25, "ZBL": 5.84, "Kr–C": 5.02, "Molière": 5.44}, "formulas'_errors_in_%_of_r²SCAN's_area": {"ZBL": -18.2, "Kr–C": -29.7, "Molière": -23.9}, "nuclear_stopping": {"Xe on Cs": {"energy_in_the_laboratory_eV": 199, "eV_Å²": {"r²SCAN": 710.0, "ZBL": 581.0}}, "Cs on Xe": {"energy_in_the_laboratory_eV": 201, "eV_Å²": {"r²SCAN": 719.0, "ZBL": 588.0}}}}, {"energy_eV": 300, "area_Å²": {"r²SCAN": 4.2, "LDA": 4.15, "PBE0": 4.19, "ωB97M-V": 4.21, "Hartree–Fock": 4.27, "MP2": 4.24, "CCSD(T)": 4.25, "ZBL": 3.68, "Kr–C": 3.29, "Molière": 3.69}, "formulas'_errors_in_%_of_r²SCAN's_area": {"ZBL": -12.2, "Kr–C": -21.6, "Molière": -12.1}, "nuclear_stopping": {"Xe on Cs": {"energy_in_the_laboratory_eV": 596, "eV_Å²": {"r²SCAN": 1250.0, "ZBL": 1100.0}}, "Cs on Xe": {"energy_in_the_laboratory_eV": 604, "eV_Å²": {"r²SCAN": 1270.0, "ZBL": 1110.0}}}}, {"energy_eV": 1000, "area_Å²": {"r²SCAN": 2.22, "LDA": 2.21, "PBE0": 2.22, "ωB97M-V": 2.23, "Hartree–Fock": 2.25, "ZBL": 2.09, "Kr–C": 1.91, "Molière": 2.22}, "formulas'_errors_in_%_of_r²SCAN's_area": {"ZBL": -5.9, "Kr–C": -14.2, "Molière": 0.0}, "nuclear_stopping": {"Xe on Cs": {"energy_in_the_laboratory_eV": 1988, "eV_Å²": {"r²SCAN": 2210.0, "ZBL": 2080.0}}, "Cs on Xe": {"energy_in_the_laboratory_eV": 2012, "eV_Å²": {"r²SCAN": 2240.0, "ZBL": 2100.0}}}}, {"energy_eV": 3000, "area_Å²": {"r²SCAN": 1.16, "LDA": 1.15, "PBE0": 1.16, "ωB97M-V": 1.16, "Hartree–Fock": 1.17, "ZBL": 1.16, "Kr–C": 1.06, "Molière": 1.26}, "formulas'_errors_in_%_of_r²SCAN's_area": {"ZBL": -0.3, "Kr–C": -8.2, "Molière": 8.9}, "nuclear_stopping": {"Xe on Cs": {"energy_in_the_laboratory_eV": 5964, "eV_Å²": {"r²SCAN": 3450.0, "ZBL": 3440.0}}, "Cs on Xe": {"energy_in_the_laboratory_eV": 6037, "eV_Å²": {"r²SCAN": 3500.0, "ZBL": 3490.0}}}}]}, "electronic_states": {"about": "In r²SCAN. The screening is the energy as a share of the bare nuclei's repulsion. The spin is the excess of electrons with one spin over those with the other, or 2S. Where S² is well over S(S + 1), the determinant mixes several spin states, and its spin needn't be the true ground state's. Other methods' spins are given where their lowest configuration's differs. A dipole is positive if the second atom's end is. The next configuration's energy is over the lowest's, and is given only where one that was run lies within 1 eV. It has to differ in its numbers of σ, π, δ or φ electrons, or of doubly filled orbitals.", "values": [{"distance_Å": 0.35, "screening": 0.0859, "electrons": "38 σ, 46 π, 21 δ, 4 φ", "spin": 3, "S²": 3.76, "highest_filled_level_eV": -3.74, "dipole_D": -0.24, "next_configuration_eV": 0.01, "starts_tried": 15}, {"distance_Å": 0.4, "screening": 0.0683, "electrons": "38 σ, 47 π, 20 δ, 4 φ", "spin": 1, "S²": 0.75, "highest_filled_level_eV": -3.51, "dipole_D": 0.21, "starts_tried": 9}, {"distance_Å": 0.45, "screening": 0.0551, "electrons": "38 σ, 47 π, 20 δ, 4 φ", "spin": 1, "S²": 0.75, "highest_filled_level_eV": -4.57, "dipole_D": 0.3, "starts_tried": 8}, {"distance_Å": 0.5, "screening": 0.0448, "electrons": "38 σ, 47 π, 20 δ, 4 φ", "spin": 1, "S²": 0.75, "highest_filled_level_eV": -7.61, "dipole_D": -0.16, "next_configuration_eV": 0.91, "starts_tried": 20}, {"distance_Å": 0.6, "screening": 0.0297, "electrons": "40 σ, 46 π, 20 δ, 3 φ", "spin": 3, "S²": 3.76, "highest_filled_level_eV": -5.06, "dipole_D": 0.25, "starts_tried": 21}, {"distance_Å": 0.7, "screening": 0.0211, "electrons": "40 σ, 48 π, 20 δ, 1 φ", "spin": 1, "S²": 0.75, "highest_filled_level_eV": -3.81, "dipole_D": -0.08, "starts_tried": 23}, {"distance_Å": 0.8, "screening": 0.0155, "electrons": "42 σ, 48 π, 19 δ", "spin": 5, "S²": 8.77, "highest_filled_level_eV": -4.06, "dipole_D": 0.21, "spin_in_other_methods": {"LDA": 3, "PBE0": 7, "ωB97M-V": 3, "Hartree–Fock": 7}, "next_configuration_eV": 0.07, "starts_tried": 26}, {"distance_Å": 0.9, "screening": 0.0114, "electrons": "43 σ, 48 π, 18 δ", "spin": 1, "S²": 2.02, "highest_filled_level_eV": -3.03, "dipole_D": 0.3, "next_configuration_eV": 0.41, "starts_tried": 29}, {"distance_Å": 1.0, "screening": 0.00843, "electrons": "43 σ, 48 π, 18 δ", "spin": 3, "S²": 3.75, "highest_filled_level_eV": -3.11, "dipole_D": 0.4, "next_configuration_eV": 0.9, "starts_tried": 21}, {"distance_Å": 1.1, "screening": 0.00643, "electrons": "43 σ, 48 π, 18 δ", "spin": 3, "S²": 3.75, "highest_filled_level_eV": -2.69, "dipole_D": 0.47, "spin_in_other_methods": {"LDA": 1, "PBE0": 1, "ωB97M-V": 1}, "next_configuration_eV": 0.03, "starts_tried": 18}, {"distance_Å": 1.2, "screening": 0.00501, "electrons": "42 σ, 48 π, 19 δ", "spin": 1, "S²": 0.75, "highest_filled_level_eV": -1.84, "dipole_D": 0.67, "spin_in_other_methods": {"Hartree–Fock": 3}, "next_configuration_eV": 0.21, "starts_tried": 15}, {"distance_Å": 1.3, "screening": 0.00395, "electrons": "43 σ, 48 π, 18 δ", "spin": 3, "S²": 3.76, "highest_filled_level_eV": -2.59, "dipole_D": 0.01, "spin_in_other_methods": {"LDA": 1, "ωB97M-V": 1}, "next_configuration_eV": 0.09, "starts_tried": 18}, {"distance_Å": 1.4, "screening": 0.00312, "electrons": "43 σ, 48 π, 18 δ", "spin": 3, "S²": 3.76, "highest_filled_level_eV": -2.72, "dipole_D": 0.05, "next_configuration_eV": 0.67, "starts_tried": 19}, {"distance_Å": 1.5, "screening": 0.00249, "electrons": "43 σ, 48 π, 18 δ", "spin": 3, "S²": 3.76, "highest_filled_level_eV": -2.73, "dipole_D": 0.11, "next_configuration_eV": 0.93, "starts_tried": 17}, {"distance_Å": 1.6, "screening": 0.002, "electrons": "44 σ, 48 π, 17 δ", "spin": 3, "S²": 3.76, "highest_filled_level_eV": -2.77, "dipole_D": -0.31, "spin_in_other_methods": {"ωB97M-V": 1, "MP2": 1, "CCSD(T)": 1}, "next_configuration_eV": 0.25, "starts_tried": 16}, {"distance_Å": 1.8, "screening": 0.00127, "electrons": "45 σ, 48 π, 16 δ", "spin": 1, "S²": 0.75, "highest_filled_level_eV": -2.91, "dipole_D": 0.35, "starts_tried": 15}, {"distance_Å": 2.0, "screening": 0.000793, "electrons": "45 σ, 48 π, 16 δ", "spin": 1, "S²": 0.75, "highest_filled_level_eV": -2.51, "dipole_D": 0.79, "starts_tried": 10}, {"distance_Å": 2.2, "screening": 0.000491, "electrons": "45 σ, 48 π, 16 δ", "spin": 1, "S²": 0.75, "highest_filled_level_eV": -2.31, "dipole_D": 0.86, "starts_tried": 8}, {"distance_Å": 2.4, "screening": 0.0003, "electrons": "45 σ, 48 π, 16 δ", "spin": 1, "S²": 0.75, "highest_filled_level_eV": -2.2, "dipole_D": 0.57, "starts_tried": 8}, {"distance_Å": 2.6, "screening": 0.00018, "electrons": "45 σ, 48 π, 16 δ", "spin": 1, "S²": 0.75, "highest_filled_level_eV": -2.16, "dipole_D": 0.0, "starts_tried": 8}, {"distance_Å": 2.8, "screening": 0.000106, "electrons": "45 σ, 48 π, 16 δ", "spin": 1, "S²": 0.75, "highest_filled_level_eV": -2.14, "dipole_D": -0.67, "starts_tried": 8}, {"distance_Å": 3.0, "screening": 6.16e-05, "electrons": "45 σ, 48 π, 16 δ", "spin": 1, "S²": 0.75, "highest_filled_level_eV": -2.13, "dipole_D": -1.24, "starts_tried": 8}, {"distance_Å": 3.25, "screening": 3.04e-05, "electrons": "45 σ, 48 π, 16 δ", "spin": 1, "S²": 0.75, "highest_filled_level_eV": -2.14, "dipole_D": -1.69, "starts_tried": 8}, {"distance_Å": 3.5, "screening": 1.48e-05, "electrons": "45 σ, 48 π, 16 δ", "spin": 1, "S²": 0.75, "highest_filled_level_eV": -2.16, "dipole_D": -1.88, "starts_tried": 8}, {"distance_Å": 3.75, "screening": 7.25e-06, "electrons": "45 σ, 48 π, 16 δ", "spin": 1, "S²": 0.75, "highest_filled_level_eV": -2.18, "dipole_D": -1.82, "starts_tried": 8}, {"distance_Å": 4.0, "screening": 3.68e-06, "electrons": "45 σ, 48 π, 16 δ", "spin": 1, "S²": 0.75, "highest_filled_level_eV": -2.2, "dipole_D": -1.65, "starts_tried": 8}]}, "convergence_with_the_basis": [{"distance_Å": 0.5, "r²SCAN_eV": {"double_zeta": 3895.4, "triple_zeta": 3831.8, "quadruple_zeta": 3799.3}, "triple_over_quadruple_in_%": 0.9}, {"distance_Å": 1.1, "r²SCAN_eV": {"double_zeta": 254.9, "triple_zeta": 250.0, "quadruple_zeta": 248.5}, "triple_over_quadruple_in_%": 0.6}, {"distance_Å": 1.8, "r²SCAN_eV": {"double_zeta": 30.45, "triple_zeta": 30.29, "quadruple_zeta": 30.15}, "triple_over_quadruple_in_%": 0.4}, {"distance_Å": 2.6, "r²SCAN_eV": {"double_zeta": 3.016, "triple_zeta": 2.969, "quadruple_zeta": 2.95}, "triple_over_quadruple_in_%": 0.6}], "against_VASP": {"about": "How close VASP's PAW files can come. These are other runs than those above: r²SCAN without spin and with Fermi smearing of 0.3 eV, for the pair and its atoms, so that both codes treat spin and occupations alike. The values are free energies. VASP had its PBE-made files, a cubic box of 11 Å and the stated cutoff. Its error is against PySCF with all electrons, and includes those of its frozen cores, its overlapping spheres, its cutoff and its box, and that of PySCF's basis. The box's reached 3.5% in tests with Cs, at 3 eV. VASP's error is given as a percentage only where the all-electron repulsion is over 3 eV. A null is a run that didn't converge or finish, as VASP's may not where its spheres overlap far.", "values": [{"distance_Å": 1.1, "all_electrons_eV": 249.9, "VASP_eV": {"Xe and Cs_sv at 400 eV": 224.4, "Xe_sv_GW and Cs_sv_GW at 900 eV": 298.8}, "error_in_%": {"Xe and Cs_sv at 400 eV": -10.2, "Xe_sv_GW and Cs_sv_GW at 900 eV": 19.6}}, {"distance_Å": 1.2, "all_electrons_eV": 178.3, "VASP_eV": {"Xe and Cs_sv at 400 eV": 171.8, "Xe_sv_GW and Cs_sv_GW at 900 eV": 215.0}, "error_in_%": {"Xe and Cs_sv at 400 eV": -3.6, "Xe_sv_GW and Cs_sv_GW at 900 eV": 20.6}}, {"distance_Å": 1.3, "all_electrons_eV": 129.8, "VASP_eV": {"Xe and Cs_sv at 400 eV": 130.8, "Xe_sv_GW and Cs_sv_GW at 900 eV": 153.4}, "error_in_%": {"Xe and Cs_sv at 400 eV": 0.8, "Xe_sv_GW and Cs_sv_GW at 900 eV": 18.2}}, {"distance_Å": 1.4, "all_electrons_eV": 95.68, "VASP_eV": {"Xe and Cs_sv at 400 eV": 99.34, "Xe_sv_GW and Cs_sv_GW at 900 eV": 108.5}, "error_in_%": {"Xe and Cs_sv at 400 eV": 3.8, "Xe_sv_GW and Cs_sv_GW at 900 eV": 13.4}}, {"distance_Å": 1.5, "all_electrons_eV": 71.32, "VASP_eV": {"Xe and Cs_sv at 400 eV": 75.51, "Xe_sv_GW and Cs_sv_GW at 900 eV": 77.98}, "error_in_%": {"Xe and Cs_sv at 400 eV": 5.9, "Xe_sv_GW and Cs_sv_GW at 900 eV": 9.3}}, {"distance_Å": 1.6, "all_electrons_eV": 53.65, "VASP_eV": {"Xe and Cs_sv at 400 eV": 57.51, "Xe_sv_GW and Cs_sv_GW at 900 eV": 57.55}, "error_in_%": {"Xe and Cs_sv at 400 eV": 7.2, "Xe_sv_GW and Cs_sv_GW at 900 eV": 7.3}}, {"distance_Å": 1.8, "all_electrons_eV": 30.28, "VASP_eV": {"Xe and Cs_sv at 400 eV": 32.81, "Xe_sv_GW and Cs_sv_GW at 900 eV": 31.67}, "error_in_%": {"Xe and Cs_sv at 400 eV": 8.3, "Xe_sv_GW and Cs_sv_GW at 900 eV": 4.6}}, {"distance_Å": 2.0, "all_electrons_eV": 16.99, "VASP_eV": {"Xe and Cs_sv at 400 eV": 18.28, "Xe_sv_GW and Cs_sv_GW at 900 eV": 17.35}, "error_in_%": {"Xe and Cs_sv at 400 eV": 7.6, "Xe_sv_GW and Cs_sv_GW at 900 eV": 2.1}}, {"distance_Å": 2.2, "all_electrons_eV": 9.559, "VASP_eV": {"Xe and Cs_sv at 400 eV": 10.14, "Xe_sv_GW and Cs_sv_GW at 900 eV": 9.612}, "error_in_%": {"Xe and Cs_sv at 400 eV": 6.1, "Xe_sv_GW and Cs_sv_GW at 900 eV": 0.6}}, {"distance_Å": 2.4, "all_electrons_eV": 5.344, "VASP_eV": {"Xe and Cs_sv at 400 eV": 5.591, "Xe_sv_GW and Cs_sv_GW at 900 eV": 5.335}, "error_in_%": {"Xe and Cs_sv at 400 eV": 4.6, "Xe_sv_GW and Cs_sv_GW at 900 eV": -0.2}}]}, "run_times": ["a free atom's levels in PySCF, in r²SCAN and then Hartree–Fock, to choose its frozen core, 2 runs (1 atoms): 4 to 6 s each on 16 vCPUs (AMD EPYC).", "all-electron runs of a free atom in PySCF: a search of its configurations in r²SCAN, and then LDA, PBE0, ωB97M-V, Hartree–Fock, MP2 and CCSD(T), 2 runs (1 atoms): 23 to 43 s each on 16 vCPUs (AMD EPYC).", "all-electron runs of the pair at each distance in PySCF: a search of its configurations in r²SCAN, and then LDA, PBE0, ωB97M-V, Hartree–Fock, MP2 and CCSD(T) (2 atoms): 7,647 s on 32 vCPUs (AMD EPYC).", "a search of the pair's configurations, in all-electron Hartree–Fock in PySCF (2 atoms): 1,658 s on 32 vCPUs (AMD EPYC).", "all-electron r²SCAN single points without spin in PySCF, of the pair and its atoms (2 atoms): 192 s on 16 vCPUs (AMD EPYC)."]}